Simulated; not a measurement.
{"formula": "Sr5Ru4O15", "space_group": "P-3c1", "property": "electronic permittivity and Born charges", "method": {"name": "HSE06 perturbation theory, with the ions held, on the structure from r²SCAN, in its magnetic order", "program": "dft", "known_error": "In our tests of HSE06 on 15 magnetic insulators, beside four in which it gave no value or didn't finish, the electronic permittivity was typically 6% from the measured one, and no crystal's mean error was much over 10%, except in two compounds of Eu, whose values were 20 and 51% too high, but no tested crystal had a moment on a 4d or 5d metal."}, "notes": ["The indices and the reflectance, at normal incidence, hold well below the gap and above the vibrations, and the polarisability is by Clausius and Mossotti's relation. A single permittivity is a mean over directions, and the single index and the reflectance follow from the mean electronic permittivity. The principal indices are listed lowest first, and the birefringence is their spread.", "Tensors have x along a and y in the plane of a and b, and a Born tensor is that of the atom at its site's listed position, with a row for each direction of the field. An element's sites are numbered in the structure's order.", "The structure's stability wasn't tested in HSE06.", "The remaining notes are on the crystal's structure and ground state.", "r²SCAN can choose the wrong magnetic order, or give one to a crystal that really has none."], "caution": "Some of these results are doubtful; see the notes after them.", "structure": {"cell": {"a": 5.563, "c": 22.445}, "sites": [["Sr", "2a", 0, 0, 0.25], ["Sr", "4d", "1/3", "2/3", 0.037], ["Sr", "4d", "1/3", "2/3", 0.3567], ["Ru", "4c", 0, 0, 0.0945], ["Ru", "4d", "1/3", "2/3", 0.1992], ["O", "6f", 0.4582, 0, 0.25], ["O", "12g", 0.1258, 0.3377, 0.6529], ["O", "12g", 0.1231, 0.3288, 0.4455]], "relaxed_in": "r²SCAN", "starting_structure": "a guess, made by putting other elements into another crystal's structure, and relaxing or resizing it with learned potentials"}, "values": {"electronic_permittivity": 6.32, "refractive_index": 2.51, "principal_refractive_indices": [2.411, 2.563, 2.563], "birefringence": 0.152, "reflectance_below_the_gap": 0.186, "electronic_polarisability_Å3_per_formula_unit": 45.9, "electronic_permittivity_tensor": [[6.57, 0, 0], [0, 6.57, 0], [0, 0, 5.81]], "born_charges_e": [{"site": "Sr1", "mean": 2.4, "tensor": [[2.85, 0, 0], [0, 2.85, 0], [0, 0, 1.49]]}, {"site": "Sr2", "mean": 3.18, "tensor": [[2.82, -0.11, 0], [0.11, 2.82, 0], [0, 0, 3.9]]}, {"site": "Sr3", "mean": 2.52, "tensor": [[2.87, -0.23, 0], [0.23, 2.87, 0], [0, 0, 1.81]]}, {"site": "Ru1", "mean": 5.45, "tensor": [[5.86, -0.19, 0], [0.19, 5.86, 0], [0, 0, 4.62]]}, {"site": "Ru2", "mean": 7.49, "tensor": [[8.3, 0.57, 0], [-0.57, 8.3, 0], [0, 0, 5.85]]}, {"site": "O1", "mean": -3.06, "tensor": [[-1.64, 0, 0], [0, -5.04, -2.34], [0, -2.1, -2.49]]}, {"site": "O2", "mean": -2.77, "tensor": [[-1.59, -0.16, -0.1], [-0.27, -4.45, -1.92], [-0.09, -1.65, -2.26]]}, {"site": "O3", "mean": -2.31, "tensor": [[-1.51, 0.27, 0.14], [0.3, -3.3, -0.82], [0.25, -0.95, -2.13]]}]}, "ground_state": {"method": "r²SCAN", "program": "dft", "energy_above_hull_meV_per_atom": 0, "magnetic_order": "antiferromagnetic"}, "notes_on_the_results": {"notes": ["Where the gap without exact exchange is narrow or closed, as it is here, HSE06's electronic permittivity can be far off.", "The remaining notes are on the crystal's structure and ground state.", "Without a U, the gap in r²SCAN of a compound with moments on an open d shell can be several times too narrow.", "The ground state leaves out spin–orbit coupling, which is strong on Ru, and can change or remove the moments, and with them the order and any gap."]}, "run_times": {"this_property": ["HSE06 single point (48 atoms, 16 k-points, spin-polarised): 5.6 min on 16 vCPUs (Intel Xeon).", "HSE06 DFPT permittivity and Born charges with their ground state (48 atoms, 16 k-points, further k-points of its own for the field's response, spin-polarised): 46 min on 32 vCPUs (Intel Xeon).", "Together these used 26 vCPU-hours."]}}